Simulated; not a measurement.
{"formula": "C15H9BrMnN3O3", "space_group": "P-1", "property": "effective masses", "method": {"name": "r²SCAN+rVV10 without spin–orbit coupling or phonons, as the bare bands' conductivity masses, averaged over each edge's carriers at 300 K", "program": "The DFT code and BoltzTraP2 26.3.1"}, "notes": ["A carrier's mass is the harmonic mean over directions.", "The distance to the next band is the least at one k-point, among the states within 0.1 eV of the edge.", "A density-of-states mass gives the effective density of states at 300 K, and can lie under the conductivity mass where a band isn't parabolic.", "Coordinates of k are in the reciprocal axes of the conventional cell.", "The remaining notes are on the crystal's structure and ground state.", "In a crystal of molecules, the gap in r²SCAN+rVV10 was typically 35 to 45% narrower than by G₀W₀ in our tests."], "values": {"electron_mass_mₑ": 7.3, "electron_masses_by_direction_mₑ": {"at 7° from a": 3.8, "at 16° from [01−1]": 10, "at 23° from [111]": 21}, "electron_density_of_states_mass_mₑ": 5.2, "effective_density_of_conduction_states_at_300_K_per_cm3": 2.9e+20, "conduction_bottom_at": "zone-boundary point k = (0, 0, 0.5)", "distance_to_the_next_conduction_band_eV": 0.05, "hole_mass_mₑ": 9.2, "hole_masses_by_direction_mₑ": {"at 5° from [110]": 4.4, "at 24° from a": 16, "at 9° from the normal to the ab plane": 27}, "hole_density_of_states_mass_mₑ": 5.8, "effective_density_of_valence_states_at_300_K_per_cm3": 3.5e+20, "valence_top_at": "zone-boundary point k = (0, 0.5, 0)", "distance_to_the_next_valence_band_eV": 0.01}, "structure": {"cell": {"a": 6.659, "b": 10.506, "c": 11.646, "alpha": 92.96, "beta": 108.37, "gamma": 108.12}, "sites": [["Mn", "2i", 0.2666, 0.2614, 0.3056], ["C", "2i", 0.2364, 0.2545, 0.4518], ["C", "2i", 0.2551, 0.4282, 0.3152], ["C", "2i", 0.2143, 0.4794, 0.9074], ["C", "2i", 0.2265, 0.4372, 0.0194], ["C", "2i", 0.2276, 0.3996, 0.8112], ["C", "2i", 0.2518, 0.3114, 0.0337], ["C", "2i", 0.2515, 0.2741, 0.8236], ["C", "2i", 0.2616, 0.2316, 0.9355], ["C", "2i", 0.2772, 0.9815, 0.3637], ["C", "2i", 0.2734, 0.122, 0.0913], ["C", "2i", 0.2804, 0.0229, 0.1716], ["C", "2i", 0.2941, 0.8551, 0.3418], ["C", "2i", 0.2947, 0.8967, 0.1422], ["C", "2i", 0.3038, 0.8122, 0.2294], ["C", "2i", 0.4346, 0.6678, 0.6273], ["O", "2i", 0.2126, 0.2512, 0.5456], ["O", "2i", 0.2546, 0.5377, 0.3279], ["O", "2i", 0.2424, 0.6173, 0.58], ["N", "2i", 0.2627, 0.2401, 0.1302], ["N", "2i", 0.2721, 0.0657, 0.2811], ["N", "2i", 0.2752, 0.1126, 0.9755], ["H", "2i", 0.1948, 0.5768, 0.893], ["H", "2i", 0.2157, 0.499, 0.0929], ["H", "2i", 0.2139, 0.4357, 0.7246], ["H", "2i", 0.2662, 1.0171, 0.4497], ["H", "2i", 0.2554, 0.2107, 0.7488], ["H", "2i", 0.2573, 0.0265, 0.921], ["H", "2i", 0.2936, 0.79, 0.4109], ["H", "2i", 0.2967, 0.8661, 0.0522], ["H", "2i", 0.3148, 0.7134, 0.2101], ["Br", "2i", 0.1642, 0.8373, 0.7851]], "relaxed_in": "r²SCAN+rVV10", "starting_structure": "a measured one from the Crystallography Open Database"}, "ground_state": {"method": "r²SCAN+rVV10", "program": "dft", "energy_above_hull_meV_per_atom": 251, "magnetic_order": "none"}, "notes_on_the_results": {"notes": ["The remaining notes are on the crystal's structure and ground state.", "Its volume ends 7% smaller than in the measured structure from which it began. The calculation leaves out thermal and zero-point expansion."], "on_the_method": {"known_error": "We have no test on crystals of molecules or on bands as narrow as its electrons' and holes', whose masses depend strongly on the functional, and whose real carriers often hop as small polarons."}}, "run_times": {"this_property": ["r²SCAN+rVV10 single point with band energies, 4 runs (64 atoms, 18 k-points): from 27 s (bands at 43 k-points) to 96 s (bands at 261 k-points) on 16 vCPUs, summing to 4.3 min.", "BoltzTraP2, band interpolation and Boltzmann transport (64 atoms, 7 bands, 264 irreducible k-points): 3 s on 4 vCPUs (AMD EPYC).", "Together these used 69 vCPU-minutes."]}}